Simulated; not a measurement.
{"formula": "NbPt", "space_group": "Pmma", "property": "magnetic ground state among collinear orders", "method": {"name": "r²SCAN", "program": "dft", "known_error": "On metals with no moment on V to Ni or in an f shell in our tests, it told rightly whether a magnet has a net moment or is an antiferromagnet in 4 of 7, gave moments to 7 of 18 that have no magnetic order, and made weak magnets' moments several times too large. Its competing phases and elements may have used any of our builds. Put on one zero, their energies agreed within 0.13 meV per atom in nine of ten, but about one magnetic run in fifty ended in another state."}, "notes": ["The moments are spins alone, and a site's is that within a sphere whose radius is about 0.4 of its atom's shortest bond.", "The values with spin–orbit coupling rest on a further run, with no atom moved and the spins started along c. All the others leave it out.", "A real form can lie above another if it is made at high pressure or temperature. DFT can also misrank two forms, as r²SCAN puts rutile above anatase, and hcp Co above bcc."], "caution": "Some of these results are doubtful; see the notes after them.", "structure": {"cell": {"a": 4.655, "b": 2.785, "c": 5.028}, "sites": [["Nb", "2e", 0.25, 0, 0.1795], ["Pt", "2f", 0.25, 0.5, 0.6728]], "relaxed_in": "r²SCAN", "starting_structure": "a calculated one from the Materials Project"}, "values": {"magnetic_order": "antiferromagnetic", "kind_of_order_is_decided_in_this_method": true, "net_moment_μB_per_formula_unit": 0.0, "site_moments_μB": {"Nb": [0.39, -0.39]}, "with_spin_orbit": {"sizes_of_spin_moments_μB": {"Nb": 0.32}}, "without_it_on_the_same_k_points": {"sizes_of_spin_moments_μB": {"Nb": 0.33}}, "list_of_orders": [{"order": "the ground state's order (spins opposed in all of the Nb–Nb pairs at 2.78 Å, none at 2.94 Å and none at 3.98 Å)", "energy_meV_per_magnetic_atom": -5.1}, {"order": "spins opposed in all of the Nb–Nb pairs at 2.78 Å, none at 2.94 Å and all at 3.98 Å", "energy_meV_per_magnetic_atom": -1.9}, {"order": "spins opposed in none of the Nb–Nb pairs at 2.78 Å, none at 2.94 Å and all at 3.98 Å", "energy_meV_per_magnetic_atom": -0.5}, {"order": "parallel spins (0.2 μB on Nb)", "energy_meV_per_magnetic_atom": 0}]}, "ground_state": {"method": "r²SCAN", "program": "dft", "energy_above_hull_meV_per_atom": 18}, "notes_on_the_results": {"notes": ["By their coarse meshes of k-points, the list's energies can be several meV off.", "The crystal lies 18 meV per atom above another structure of this formula, one built by analogy with a form of VPt, in space group P4/mmm.", "Spins are opposed in all of the Nb–Nb pairs at 2.78 Å and in none at 2.95 Å. The spins form alternating (010) layers, 2.8 Å apart. DFT often gives a metal weak moments that the real one lacks, so this one's may not be real.", "This is the lowest state found from 13 collinear starts. The list's distances and energies, per Nb, are from rougher runs with fewer k-points, on the structure relaxed from parallel spins. With the two compared states relaxed and with the full k-points, this state lies 5.2 meV per Nb below parallel spins. The list leaves out further states, from +2.1 up."]}}